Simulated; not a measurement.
{"material": "amorphous SiO₂/largely crystalline HfO₂ with an oxide layer of 75% Ti and 25% Tb", "family": "dipole layers between amorphous silica and largely crystalline hafnia", "design": {"dopant": "Tb", "codopant": "Ti", "share": 75}, "added_cations_1e14_per_cm2": {"Tb": 1.81, "Ti": 5.44}, "method": "Learned potentials made this structure. NEP89 quenched the two films, and PET-MAD relaxed them, and then, with every mass set to 25 u, melted the middle of the stack at 5000 K, held it at 3200 K for 4.5 ps, cooled it to 1400 K in 9 ps and then to 100 K, and relaxed it. r²SCAN in our DFT code at 500 eV (PAW, Γ point, dipole correction) then relaxed it for up to 12 steps, towards 0.12 eV/Å. Atoms tagged 0 stayed where the potentials put them, and those tagged 2 moved as one body. The undoped stacks' and crystalline oxides' values were calculated beforehand in our DFT code, with the same PAW files. A threshold shift is the vacuum step of a blank, which is the same stack with a layer of HfO₂, less this stack's. The learned potential is poor for open 4f shells, so it melted Y in place of Tb, and only the DFT relaxation tells the two apart. There Tb is trivalent, with its 4f electrons held in the core, so their levels are left out of the gap.", "check_against_measurements": "This method missed its check: for six elements, differences between mean shifts were 0.32 V off, where 0.25 was allowed and predicting no change gives 0.44. That supports a large change's direction, and not its size. The other quantities are unchecked. No measured shift was compared for Tb. Measured with Ti alone, in other stacks: about +0.25 V for 1 nm of its oxide (Maeng et al., Applied Physics Letters 96, 082905, 2010).", "limits": "There is no silicon channel, gate metal or fixed charge, and the layer was put at the interface by hand. The potentials have no explicit long-range electrostatics. PET-MAD's energies favour large dipoles more than r²SCAN's do, so it probably exaggerates differences between layers. The slab's free faces can set its gap. The melt's height is fixed by an assumed volume for each oxide, which the added thickness mostly repeats.", "note": "This is one small glass. Its step scatters from glass to glass by 0.6 to 1.2 V, depending on the layer, so only the mean of many is a prediction. A state's shares are as our DFT code divides it among the atoms, and another division would give other shares.", "caution": "Some of these results are doubtful; see the notes after them.", "zero_of_the_shifts": "The blank only adds HfO₂ to HfO₂, which should shift nothing, yet its vacuum step lies 0.26 ± 0.05 V from that of the stack with no layer, for an unknown cause. So the zero of these shifts is unsure by about that much, and those from the blank were mostly more negative than the measured ones. This layer's mean shift is negative from the blank and positive from the stack with no layer, so the calculation doesn't show which way it moves a threshold.", "threshold_shift_of_all_cells_V": {"mean": -0.127, "standard_error": 0.06, "cells": 128, "mean_from_the_stack_with_no_layer": 0.138}, "r2SCAN": {"vacuum_step_hafnia_less_silica_eV": -1.533, "slab_gap_eV": 3.486, "highest_filled_state_shares": {"O": 0.95, "Si": 0.0, "Hf": 0.05, "Ti": 0.0, "Tb": 0.0}, "lowest_empty_state_shares": {"O": 0.21, "Si": 0.0, "Hf": 0.04, "Ti": 0.74, "Tb": 0.01}, "threshold_shift_V": 0.194, "largest_force_left_eV_per_angstrom": 0.115, "dopants": {"Tb": {"effective_coordination_number": 5.22, "oxygen_bond_angstrom": 2.309, "share_of_its_oxygens_on_Si": 0.18, "share_of_its_oxygens_on_Hf": 0.91}, "Ti": {"effective_coordination_number": 4.33, "oxygen_bond_angstrom": 1.858, "share_of_its_oxygens_on_Si": 0.32, "share_of_its_oxygens_on_Hf": 0.6}}, "Si_O_Si_bridges": 43, "oxygens_on_one_Si": 10, "O_O_bonds": 0}, "structure_from_the_learned_potentials": {"cell_angstrom": [10.5, 10.5, 30.0], "elements": "O Si O O O O Si O O O Si O O O Si O O Si O Si O Si O O O Si O Si Si O Si Si O O O O Si O O O O O Si O O O O O Si Si Si Si O O O O O O O O Si O O Si Si Si O O Si O Si O Hf O O O Hf Hf Hf O O O Hf Hf O O O Hf Hf O O Hf O O O O Hf O O Hf Hf Hf O O O O O O Hf O Hf O O O O O Hf O Hf Hf O Hf O Hf O O O O O O Hf O Hf O O O O O Hf Hf O O O O O O Ti Ti O O O O Ti O O Ti O Ti O Ti O O O O Tb Tb O", "tags": "10101111011001011011101010001011110111000010000100101010010000010110110022222221112212211212111112211222112221112121212121212121221122121211121111111111111111111111111", "positions_angstrom": [[8.777, 6.569, 16.057], [9.276, 6.598, 9.203], [1.466, 10.203, 10.845], [2.996, 5.014, 5.486], [7.988, 2.257, 11.495], [8.04, 8.227, 13.151], [9.73, 5.868, 11.891], [9.845, 10.27, 12.53], [1.563, 6.036, 7.217], [8.751, 6.383, 10.702], [0.104, 0.482, 11.246], [9.256, 2.443, 7.77], [2.486, 1.594, 9.21], [7.801, 0.069, 14.232], [8.118, 1.306, 7.659], [9.475, 0.493, 10.094], [5.302, 2.391, 16.802], [5.619, 5.34, 8.757], [3.786, 0.854, 11.431], [2.84, 0.359, 10.231], [7.676, 3.233, 14.058], [3.418, 9.474, 7.74], [3.405, 2.712, 13.299], [8.483, 7.932, 8.685], [5.814, 1.79, 12.827], [4.455, 5.193, 6.189], [5.246, 6.572, 5.826], [1.819, 4.564, 6.553], [7.684, 10.412, 15.863], [4.248, 5.209, 7.847], [4.259, 1.422, 12.863], [0.831, 3.456, 10.673], [1.55, 4.417, 13.65], [10.298, 4.486, 11.324], [0.328, 7.123, 9.149], [6.017, 6.85, 12.123], [8.273, 9.81, 12.861], [2.321, 3.887, 11.152], [0.644, 3.569, 9.058], [4.739, 2.2, 7.903], [10.146, 8.079, 6.775], [4.772, 8.794, 7.164], [6.691, 7.342, 13.511], [6.522, 4.073, 8.238], [7.016, 1.912, 6.625], [3.622, 9.763, 9.343], [6.17, 6.789, 8.285], [7.428, 10.254, 11.522], [5.922, 2.996, 7.147], [5.887, 7.631, 6.911], [7.965, 0.948, 10.526], [8.675, 8.676, 7.259], [4.008, 0.337, 14.026], [8.685, 10.321, 7.308], [0.553, 2.027, 11.418], [0.257, 4.085, 6.45], [2.465, 3.141, 7.075], [8.907, 5.573, 13.221], [2.119, 8.528, 7.593], [7.323, 1.287, 9.074], [10.026, 3.853, 7.904], [3.101, 0.407, 7.007], [5.366, 3.873, 5.887], [5.365, 5.418, 11.812], [0.922, 7.451, 7.656], [6.998, 2.868, 12.643], [6.397, 4.226, 12.056], [9.201, 5.213, 8.304], [2.807, 4.09, 12.689], [5.084, 5.357, 10.241], [3.167, 1.871, 7.755], [7.318, 8.254, 6.421], [9.724, 2.45, 22.984], [8.369, 9.454, 24.445], [3.118, 5.95, 24.455], [8.369, 5.95, 24.446], [9.737, 5.949, 22.978], [7.068, 4.197, 24.084], [9.737, 9.451, 22.976], [9.575, 5.958, 20.859], [7.233, 3.039, 19.046], [6.959, 8.712, 19.456], [1.822, 7.7, 24.085], [7.074, 7.7, 24.076], [1.548, 1.895, 20.618], [8.31, 0.714, 22.495], [5.919, 2.452, 24.513], [0.764, 3.051, 18.907], [8.427, 7.696, 20.333], [3.061, 4.192, 22.504], [5.877, 7.134, 17.271], [1.814, 0.702, 24.092], [10.332, 1.245, 18.473], [8.907, 9.495, 16.39], [7.362, 5.875, 19.626], [1.004, 6.602, 15.056], [2.642, 9.797, 17.619], [0.667, 2.45, 24.514], [5.59, 4.198, 22.7], [5.604, 9.017, 18.117], [3.35, 2.842, 16.896], [4.485, 5.95, 22.982], [0.341, 4.198, 22.702], [5.929, 5.955, 24.504], [1.866, 10.055, 19.647], [9.606, 2.479, 20.743], [3.073, 7.702, 22.5], [5.588, 0.704, 22.7], [4.472, 2.452, 22.991], [1.623, 4.711, 19.781], [0.093, 0.551, 20.315], [4.112, 6.06, 20.791], [5.93, 9.449, 24.506], [9.737, 4.442, 18.763], [5.6, 7.702, 22.688], [9.332, 7.28, 18.494], [7.067, 0.703, 24.083], [0.755, 9.346, 17.354], [4.484, 9.452, 22.984], [10.31, 7.793, 16.419], [3.11, 2.453, 24.473], [3.126, 7.816, 20.453], [8.311, 4.191, 22.496], [8.404, 4.148, 20.278], [0.677, 5.954, 24.509], [1.265, 7.383, 20.078], [3.118, 9.453, 24.456], [4.32, 0.116, 18.548], [0.341, 0.704, 22.701], [3.06, 0.714, 22.505], [3.553, 4.207, 20.126], [3.52, 8.649, 16.134], [1.816, 4.197, 24.091], [8.361, 2.452, 24.464], [2.839, 8.258, 13.356], [0.351, 7.701, 22.692], [2.889, 2.498, 18.803], [8.324, 7.702, 22.491], [3.367, 0.867, 20.309], [7.564, 6.165, 17.596], [4.184, 9.495, 20.916], [0.677, 9.448, 24.507], [4.13, 4.657, 18.279], [9.61, 9.347, 20.814], [5.651, 8.42, 14.149], [0.345, 7.003, 12.215], [0.411, 6.127, 19.157], [6.976, 2.72, 17.285], [0.322, 8.992, 14.736], [6.291, 9.958, 16.513], [3.987, 5.205, 12.648], [8.12, 1.404, 16.473], [4.039, 9.092, 14.412], [6.752, 6.089, 14.517], [2.356, 0.944, 16.531], [1.108, 7.807, 13.647], [3.731, 8.029, 18.537], [8.239, 4.875, 14.731], [9.896, 4.24, 15.372], [1.111, 4.696, 15.404], [7.33, 4.415, 16.656], [1.176, 3.253, 16.931], [1.173, 6.39, 17.49], [3.071, 4.555, 15.837], [0.005, 0.678, 16.382], [3.717, 6.32, 16.979], [4.432, 2.522, 20.875]]}, "structure_after_r2SCAN": {"cell_angstrom": [10.5, 10.5, 30.0], "elements": "O Si O O O O Si O O O Si O O O Si O O Si O Si O Si O O O Si O Si Si O Si Si O O O O Si O O O O O Si O O O O O Si Si Si Si O O O O O O O O Si O O Si Si Si O O Si O Si O Hf O O O Hf Hf Hf O O O Hf Hf O O O Hf Hf O O Hf O O O O Hf O O Hf Hf Hf O O O O O O Hf O Hf O O O O O Hf O Hf Hf O Hf O Hf O O O O O O Hf O Hf O O O O O Hf Hf O O O O O O Ti Ti O O O O Ti O O Ti O Ti O Ti O O O O Tb Tb O", "tags": "10101111011001011011101010001011110111000010000100101010010000010110110022222221112212211212111112211222112221112121212121212121221122121211121111111111111111111111111", "positions_angstrom": [[9.123, 6.718, 16.042], [9.276, 6.598, 9.203], [1.567, 10.316, 10.934], [2.996, 5.014, 5.486], [8.087, 2.4, 11.421], [8.231, 8.321, 13.109], [9.916, 6.025, 11.87], [9.957, 10.409, 12.543], [1.563, 6.036, 7.217], [8.822, 6.442, 10.735], [0.198, 0.612, 11.264], [9.256, 2.443, 7.77], [2.486, 1.594, 9.21], [7.984, 0.157, 14.254], [8.118, 1.306, 7.659], [9.574, 0.613, 10.096], [5.67, 2.539, 16.807], [5.619, 5.34, 8.757], [3.97, 0.917, 11.362], [2.929, 0.402, 10.243], [7.934, 3.352, 14.011], [3.418, 9.474, 7.74], [3.608, 2.787, 13.2], [8.483, 7.932, 8.685], [6.01, 1.858, 12.837], [4.455, 5.193, 6.189], [5.246, 6.572, 5.826], [1.819, 4.564, 6.553], [8.04, 10.544, 15.886], [4.248, 5.209, 7.847], [4.454, 1.485, 12.797], [0.937, 3.545, 10.658], [1.729, 4.436, 13.641], [10.493, 4.655, 11.298], [0.328, 7.123, 9.149], [6.15, 6.937, 12.171], [8.414, 9.918, 12.866], [2.454, 3.946, 11.094], [0.644, 3.569, 9.058], [4.739, 2.2, 7.903], [10.146, 8.079, 6.775], [4.772, 8.794, 7.164], [6.904, 7.433, 13.521], [6.522, 4.073, 8.238], [7.016, 1.912, 6.625], [3.622, 9.763, 9.343], [6.17, 6.789, 8.285], [7.541, 10.368, 11.548], [5.922, 2.996, 7.147], [5.887, 7.631, 6.911], [8.048, 1.043, 10.518], [8.675, 8.676, 7.259], [4.163, 0.404, 13.952], [8.685, 10.321, 7.308], [0.628, 2.156, 11.459], [0.257, 4.085, 6.45], [2.465, 3.141, 7.075], [9.201, 5.705, 13.256], [2.119, 8.528, 7.593], [7.323, 1.287, 9.074], [10.026, 3.853, 7.904], [3.101, 0.407, 7.007], [5.366, 3.873, 5.887], [5.469, 5.524, 11.832], [0.922, 7.451, 7.656], [7.161, 2.978, 12.642], [6.479, 4.331, 12.138], [9.201, 5.213, 8.304], [2.957, 4.15, 12.631], [5.173, 5.4, 10.266], [3.167, 1.871, 7.755], [7.318, 8.254, 6.421], [10.12, 2.566, 22.98], [8.765, 9.57, 24.441], [3.515, 6.066, 24.451], [8.765, 6.066, 24.442], [10.133, 6.065, 22.974], [7.464, 4.314, 24.08], [10.133, 9.567, 22.972], [9.993, 6.071, 20.854], [7.626, 3.151, 19.04], [7.387, 8.831, 19.5], [2.218, 7.816, 24.08], [7.47, 7.817, 24.072], [1.935, 2.009, 20.627], [8.707, 0.83, 22.49], [6.315, 2.568, 24.508], [1.143, 3.174, 18.934], [8.856, 7.812, 20.345], [3.457, 4.308, 22.499], [6.269, 7.281, 17.317], [2.21, 0.818, 24.088], [10.735, 1.362, 18.472], [9.313, 9.648, 16.334], [7.771, 5.988, 19.635], [1.287, 6.682, 15.006], [3.033, 9.923, 17.61], [1.063, 2.566, 24.51], [5.986, 4.314, 22.696], [6.002, 9.137, 18.206], [3.721, 3.01, 16.907], [4.881, 6.066, 22.978], [0.737, 4.314, 22.697], [6.325, 6.071, 24.5], [2.254, 10.176, 19.645], [10.015, 2.615, 20.724], [3.469, 7.818, 22.496], [5.985, 0.82, 22.696], [4.869, 2.568, 22.987], [2.023, 4.842, 19.765], [0.493, 0.656, 20.306], [4.515, 6.176, 20.778], [6.326, 9.565, 24.502], [10.13, 4.569, 18.757], [5.996, 7.818, 22.684], [9.735, 7.398, 18.484], [7.464, 0.819, 24.079], [1.153, 9.477, 17.297], [4.88, 9.568, 22.98], [10.674, 7.935, 16.375], [3.506, 2.569, 24.468], [3.522, 7.929, 20.448], [8.708, 4.307, 22.492], [8.803, 4.268, 20.271], [1.074, 6.07, 24.504], [1.666, 7.504, 20.057], [3.514, 9.569, 24.452], [4.705, 0.244, 18.562], [0.737, 0.821, 22.697], [3.456, 0.83, 22.501], [3.949, 4.33, 20.103], [3.786, 8.741, 16.097], [2.212, 4.313, 24.087], [8.757, 2.568, 24.459], [3.166, 8.244, 13.295], [0.748, 7.817, 22.687], [3.26, 2.634, 18.811], [8.72, 7.818, 22.486], [3.762, 0.988, 20.302], [7.955, 6.302, 17.61], [4.586, 9.599, 20.903], [1.073, 9.564, 24.503], [4.476, 4.781, 18.232], [10.024, 9.453, 20.818], [5.914, 8.53, 14.209], [0.529, 7.173, 12.142], [0.811, 6.259, 19.128], [7.349, 2.856, 17.283], [0.697, 9.095, 14.655], [6.694, 10.077, 16.619], [4.069, 5.332, 12.636], [8.494, 1.543, 16.462], [4.266, 9.163, 14.372], [7.031, 6.192, 14.539], [2.769, 1.088, 16.549], [1.408, 7.863, 13.585], [4.111, 8.157, 18.527], [8.528, 4.973, 14.738], [10.173, 4.335, 15.432], [1.4, 4.783, 15.411], [7.675, 4.563, 16.667], [1.53, 3.361, 16.93], [1.57, 6.534, 17.458], [3.372, 4.682, 15.795], [0.414, 0.864, 16.366], [4.108, 6.477, 16.902], [4.82, 2.648, 20.867]]}, "notes_on_the_results": {"known_limit": "Where our DFT code holds a lanthanide's 4f shell in the core, it uses pslibrary's PAW files with an added f projector. That projector was set by agreement with VASP, so a repeat in VASP isn't wholly independent. "}, "run_times": ["melt and quench of 2 cells with the learned potential PET-MAD, 64 runs (167 atoms): 2,082 to 5,155 s each on 4 vCPUs (AMD EPYC, Intel Xeon).", "r²SCAN relaxation in our DFT code, 128 runs (167 atoms): 120 to 1,335 s each on 16 vCPUs (AMD EPYC, Intel Xeon).", "HSE06 single point in our DFT code, 4 runs (167 atoms): 457 to 1,070 s each on 16 vCPUs (AMD EPYC, Intel Xeon)."]}